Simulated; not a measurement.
{"formula": "Ti2V4In3C3", "space_group": "C2/c", "property": "electric field gradients and quadrupole couplings", "method": {"name": "r²SCAN", "program": "dft", "known_error": "In our tests on 74 crystals, 83 quadrupole couplings of various elements lay typically 10% from the measured ones, and within 25% four times in five, though small ones can be far off."}, "notes": ["The gradients are for atoms at rest. Vzz is the tensor's principal value of largest size. A coupling is the size of eQVzz/h, for the isotope's tabulated quadrupole moment Q (Stone, IAEA, INDC(NDS)-0833, 2021). A site's number counts its element's sites in the structure's order.", "Spin–orbit coupling is left out, which can move the gradients at and beside In. In our tests it moved some heavy elements' by next to nothing, and Bi's in Bi₂Se₃ by over half."], "caution": "Some of these results are doubtful; see the notes after them.", "structure": {"cell": {"a": 9.185, "b": 5.308, "c": 13.97, "beta": 102.71}, "sites": [["Ti", "8f", 0.0538, 0.082, 0.9167], ["V", "8f", 0.1077, 0.4132, 0.0739], ["V", "8f", 0.2272, 0.4184, 0.4262], ["In", "4e", 0, 0.5698, 0.25], ["In", "8f", 0.174, 0.0904, 0.2511], ["C", "4c", 0.25, 0.25, 0], ["C", "8f", 0.0846, 0.2533, 0.5]], "relaxed_in": "r²SCAN", "starting_structure": "a calculated one from the Open Quantum Materials Database"}, "values": {"sites": {"Ti": {"Vzz_1e21_V_per_m2": 1.95, "asymmetry": 0.27, "isotope": "49Ti", "quadrupole_coupling_size_MHz": 11.7, "highest_NQR_line_MHz": 2.48}, "V1": {"Vzz_1e21_V_per_m2": 2.88, "asymmetry": 0.23, "isotope": "51V", "quadrupole_coupling_size_MHz": 3.62, "highest_NQR_line_MHz": 0.772}, "V2": {"Vzz_1e21_V_per_m2": 2.92, "asymmetry": 0.24, "isotope": "51V", "quadrupole_coupling_size_MHz": 3.67, "highest_NQR_line_MHz": 0.781}, "In1": {"Vzz_1e21_V_per_m2": -20.8, "asymmetry": 0.11, "Vzz_axis": "at 39° to its shortest bond (to Ti)", "isotope": "115In", "quadrupole_coupling_size_MHz": 388, "highest_NQR_line_MHz": 64.6}, "In2": {"Vzz_1e21_V_per_m2": -21.0, "asymmetry": 0.1, "Vzz_axis": "at 38° to its shortest bond (to Ti)", "isotope": "115In", "quadrupole_coupling_size_MHz": 392, "highest_NQR_line_MHz": 65.2}, "C1": {"Vzz_1e21_V_per_m2": 0.33, "asymmetry": 0.13}, "C2": {"Vzz_1e21_V_per_m2": 0.22, "asymmetry": 0.99}}}, "ground_state": {"method": "r²SCAN", "program": "dft", "energy_above_hull_meV_per_atom": 1, "magnetic_order": "none"}, "notes_on_the_results": {"notes": ["By Löwdin's projections, In1's p orbital along the axis of Vzz holds 1.05 electrons, and the two across it 0.67 each on average; In2's p orbital along the axis of Vzz holds 1.05 electrons, and the two across it 0.67 each on average. These counts move charge from anions to cations, so they compare only between sites with like neighbours, and to about 0.03 electron. In our tests such counts followed large changes of a gradient, but not always those of about 10%.", "At Ti, V1, V2, C1 and C2, a coarser mesh of k-points may change the gradient by up to a quarter, or by 0.04 × 10²¹ V/m² where it is small.", "Where the asymmetry is near 1, Vzz's sign and axis say little."]}, "run_times": {"this_property": ["r²SCAN single point with electric field gradients, 2 runs (24 atoms): 38 s (300 k-points) and 75 s (576 k-points) on 16 vCPUs (Intel Xeon).", "r²SCAN single point (24 atoms, 300 k-points): 36 s on 16 vCPUs (AMD EPYC).", "Together these used 40 vCPU-minutes."]}}